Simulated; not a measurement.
{"material": "amorphous SiO₂/largely crystalline HfO₂ with an oxide layer of Ce, at 10.9×10¹⁴ cations/cm²", "family": "thinner and thicker dipole layers between amorphous silica and largely crystalline hafnia", "design": {"dopant": "Ce", "codopant": null, "share": 50, "cations": 12}, "added_cations_1e14_per_cm2": {"Ce": 10.88}, "method": "Learned potentials made this structure. NEP89 quenched the two films, and PET-MAD relaxed them, and then, with every mass set to 25 u, melted the middle of the stack at 5000 K, held it at 3200 K for 4.5 ps, cooled it to 1400 K in 9 ps and then to 100 K, and relaxed it. r²SCAN at 500 eV (PAW, Γ point, dipole correction) then relaxed it for up to 12 steps, towards 0.12 eV/Å. Atoms tagged 0 stayed where the potentials put them, and those tagged 2 moved as one body. The undoped stacks' and crystalline oxides' values were calculated beforehand in the DFT code, with the same PAW files. A threshold shift is the vacuum step of a blank, which is the same stack with a layer of HfO₂, less this stack's. The blank's layer has as many cations as this one. What HSE06 adds to the blank is taken from a blank with eight. No cell was tested for whether bonds still join the silica to the hafnia.", "check_against_measurements": "At this dose the method failed its check. With La, Al and Y, mean shifts from the blank were 0.37 V off, where predicting no shift gives 0.29, though the three came out in the measured order. From the stack with no layer, which wasn't the check's zero, they were 0.20 V off. The measured values were interpolated or scaled from other doses, and the other elements and quantities are unchecked at this one. No measured shift was compared for Ce.", "limits": "There is no silicon channel, gate metal or fixed charge, and the layer was put at the interface by hand. The potentials have no explicit long-range electrostatics. PET-MAD's energies favour large dipoles more than r²SCAN's do, so it probably exaggerates differences between layers. The slab's free faces can set its gap. The melt's height is fixed by an assumed volume for each oxide, which the added thickness mostly repeats.", "note": "This is one small glass. Its step scatters from glass to glass by 0.6 to 1.2 V, depending on the layer, so only the mean of many is a prediction. A state's shares are as the DFT code divides it among the atoms, and another division would give other shares.", "zero_of_the_shifts": "The blank only adds HfO₂ to HfO₂, which should shift nothing, yet its vacuum step lies 0.41 ± 0.05 V from that of the stack with no layer, for an unknown cause. So the zero of these shifts is unsure by about that much, and those from the blank were mostly more negative than the measured ones.", "threshold_shift_of_all_cells_V": {"mean": -0.742, "standard_error": 0.063, "cells": 125, "mean_from_the_stack_with_no_layer": -0.341}, "r2SCAN": {"vacuum_step_hafnia_less_silica_eV": -2.061, "slab_gap_eV": 1.773, "highest_filled_state_shares": {"O": 0.91, "Si": 0.02, "Hf": 0.0, "Ce": 0.07}, "lowest_empty_state_shares": {"O": 0.03, "Si": 0.0, "Hf": 0.0, "Ce": 0.97}, "threshold_shift_V": 1.004, "largest_force_left_eV_per_angstrom": 0.062, "dopants": {"Ce": {"effective_coordination_number": 5.28, "oxygen_bond_angstrom": 2.231, "share_of_its_oxygens_on_Si": 0.45, "share_of_its_oxygens_on_Hf": 0.59}}, "Si_O_Si_bridges": 36, "oxygens_on_one_Si": 24, "O_O_bonds": 0}, "structure_from_the_learned_potentials": {"cell_angstrom": [10.5, 10.5, 31.0], "elements": "O Si O O Si O O O Si O O O Si Si O O Si O O Si Si Si O O O O O O O Si Si O O Si O Si Si O Si O O O O O O O Si O O Si O Si O Si O Si O O O Si O O O Si O O Si Si O O O O O O Hf O O Hf O Hf O Hf O O Hf O O O O O O Hf O O Hf Hf O O Hf O Hf O O O O O O Hf Hf Hf O Hf O Hf Hf O Hf O O O O Hf O O O Hf Hf O O Hf O O O Hf O O Hf O O O Hf O O O Ce O Ce O Ce O O O O O Ce O Ce O Ce O O Ce O O Ce O O Ce O O O Ce O Ce O O O O Ce O", "tags": "111010011110011110000000011011011100110100001000111110100110100100001011222122221211212122112121111122112111112221121122112212211222121112221221111111111111111111111111111111111111", "positions_angstrom": [[6.248, 10.393, 15.559], [10.162, 9.82, 11.73], [5.949, 6.126, 9.215], [5.727, 4.44, 7.363], [4.793, 8.716, 11.449], [9.86, 3.636, 5.964], [4.069, 10.345, 7.702], [7.804, 7.565, 10.414], [5.472, 3.85, 18.753], [6.818, 3.754, 9.642], [3.089, 8.797, 15.073], [3.89, 1.062, 5.36], [5.192, 7.603, 6.148], [6.9, 8.949, 15.288], [0.995, 4.585, 9.996], [3.169, 5.887, 9.285], [1.529, 5.978, 9.372], [2.062, 2.992, 5.712], [9.553, 6.292, 6.122], [6.739, 4.906, 8.521], [4.602, 10.347, 6.157], [10.162, 10.208, 6.59], [0.714, 2.523, 7.9], [4.682, 3.587, 5.276], [3.867, 2.398, 7.618], [9.39, 0.378, 12.667], [1.779, 10.147, 19.99], [0.279, 1.008, 5.792], [8.657, 2.004, 8.99], [8.5, 8.641, 9.414], [3.622, 2.554, 5.999], [1.044, 7.096, 10.473], [7.808, 8.189, 16.393], [0.627, 6.996, 12.072], [6.201, 0.14, 6.325], [4.479, 6.776, 8.991], [1.23, 6.676, 17.265], [2.001, 6.987, 12.928], [4.22, 1.172, 8.644], [3.182, 0.97, 9.862], [7.399, 4.626, 5.388], [4.439, 8.884, 5.45], [8.222, 4.952, 7.835], [5.248, 6.187, 5.353], [5.797, 1.417, 9.041], [1.017, 6.368, 7.829], [5.783, 4.693, 5.771], [9.318, 7.638, 8.457], [2.502, 1.74, 12.24], [3.325, 2.059, 13.633], [4.96, 7.466, 12.508], [2.609, 0.4, 11.276], [3.314, 3.647, 13.94], [8.778, 4.847, 6.288], [0.396, 8.072, 17.114], [7.301, 9.563, 6.827], [8.658, 9.953, 6.049], [8.884, 10.334, 19.998], [1.22, 10.092, 11.367], [10.303, 7.266, 7.213], [7.111, 1.666, 11.182], [10.142, 0.188, 8.144], [4.367, 7.405, 7.518], [7.159, 2.165, 9.635], [7.586, 9.566, 8.43], [0.325, 8.695, 6.559], [10.347, 1.604, 8.911], [0.586, 2.57, 6.284], [0.384, 1.802, 10.387], [6.732, 8.081, 6.425], [9.305, 9.669, 10.359], [4.476, 8.073, 9.997], [8.912, 9.311, 23.71], [5.412, 6.588, 23.909], [1.913, 8.062, 25.295], [3.695, 10.03, 21.949], [3.654, 1.666, 25.719], [0.159, 0.226, 24.189], [5.406, 4.058, 23.712], [0.159, 5.474, 24.196], [6.74, 3.76, 17.783], [5.414, 8.061, 25.299], [7.331, 0.713, 18.185], [0.005, 5.232, 22.061], [7.16, 0.224, 24.196], [3.811, 2.484, 21.785], [7.158, 1.664, 25.724], [2.512, 7.411, 21.009], [0.162, 9.357, 25.662], [1.91, 6.587, 23.907], [2.405, 1.421, 14.889], [8.895, 3.791, 21.594], [1.909, 1.338, 23.903], [8.8, 5.082, 19.969], [8.906, 2.81, 25.3], [1.794, 9.126, 21.671], [7.134, 2.599, 21.777], [3.632, 10.382, 17.894], [8.778, 4.639, 17.86], [1.918, 4.892, 20.18], [1.907, 2.81, 25.296], [7.166, 9.357, 25.672], [8.866, 7.735, 19.859], [1.518, 3.085, 16.925], [3.662, 6.918, 25.719], [0.12, 10.457, 22.058], [8.802, 2.508, 19.91], [5.423, 3.684, 21.706], [6.721, 6.23, 16.1], [7.196, 6.5, 20.274], [0.159, 1.663, 25.72], [3.66, 5.474, 24.194], [8.911, 6.588, 23.908], [7.245, 1.137, 20.222], [2.078, 3.566, 21.627], [8.909, 1.341, 23.907], [3.604, 6.111, 19.947], [8.987, 0.317, 15.948], [3.664, 9.36, 25.67], [0.164, 6.915, 25.723], [4.73, 2.175, 16.584], [8.93, 9.055, 21.574], [5.418, 9.308, 23.714], [5.41, 1.337, 23.91], [7.242, 7.894, 21.8], [8.913, 8.061, 25.297], [7.159, 5.473, 24.197], [0.1, 7.944, 21.795], [10.225, 5.702, 12.467], [3.659, 0.224, 24.193], [7.15, 4.106, 25.673], [1.916, 9.309, 23.709], [4.038, 4.464, 18.352], [5.406, 2.812, 25.298], [5.632, 10.295, 20.06], [2.037, 6.034, 16.008], [5.548, 9.052, 21.593], [8.901, 4.06, 23.715], [7.164, 6.914, 25.724], [1.907, 4.059, 23.713], [8.626, 4.184, 13.968], [0.152, 4.106, 25.67], [3.655, 4.109, 25.67], [3.785, 5.113, 21.932], [0.184, 1.28, 19.971], [10.136, 8.292, 12.385], [3.959, 0.103, 15.877], [7.316, 5.864, 13.867], [7.168, 0.713, 12.93], [0.196, 2.734, 21.723], [7.519, 2.586, 14.413], [8.428, 5.142, 15.939], [3.671, 9.814, 11.83], [5.49, 2.483, 19.677], [0.352, 3.52, 11.739], [2.281, 6.826, 18.521], [3.539, 6.98, 14.358], [7.224, 6.195, 18.111], [0.324, 6.408, 20.253], [5.701, 7.841, 15.232], [2.074, 2.308, 19.907], [0.206, 1.804, 15.889], [4.945, 5.396, 15.774], [5.227, 7.435, 20.311], [3.278, 3.887, 16.185], [7.197, 5.215, 22.03], [9.137, 2.858, 17.046], [7.374, 7.4, 12.413], [7.647, 9.064, 13.864], [0.22, 0.522, 17.866], [5.691, 4.923, 20.015], [7.124, 1.824, 16.496], [8.851, 3.573, 12.083], [9.293, 9.451, 17.624], [6.25, 9.442, 11.636], [10.412, 3.314, 14.257], [4.71, 1.231, 13.727], [0.048, 5.654, 17.911], [3.667, 0.825, 19.75], [7.198, 10.43, 22.023]]}, "structure_after_r2SCAN": {"cell_angstrom": [10.5, 10.5, 31.0], "elements": "O Si O O Si O O O Si O O O Si Si O O Si O O Si Si Si O O O O O O O Si Si O O Si O Si Si O Si O O O O O O O Si O O Si O Si O Si O Si O O O Si O O O Si O O Si Si O O O O O O Hf O O Hf O Hf O Hf O O Hf O O O O O O Hf O O Hf Hf O O Hf O Hf O O O O O O Hf Hf Hf O Hf O Hf Hf O Hf O O O O Hf O O O Hf Hf O O Hf O O O Hf O O Hf O O O Hf O O O Ce O Ce O Ce O O O O O Ce O Ce O Ce O O Ce O O Ce O O Ce O O O Ce O Ce O O O O Ce O", "tags": "111010011110011110000000011011011100110100001000111110100110100100001011222122221211212122112121111122112111112221121122112212211222121112221221111111111111111111111111111111111111", "positions_angstrom": [[6.762, 10.381, 15.464], [10.299, 9.75, 11.717], [5.946, 6.118, 9.215], [5.727, 4.44, 7.363], [4.95, 8.687, 11.446], [9.86, 3.636, 5.964], [4.069, 10.345, 7.702], [7.816, 7.547, 10.393], [6.092, 3.559, 18.811], [6.829, 3.76, 9.652], [3.472, 8.795, 15.072], [3.89, 1.062, 5.36], [5.192, 7.603, 6.148], [7.332, 8.893, 15.218], [1.05, 4.525, 9.948], [3.183, 5.878, 9.285], [1.544, 5.945, 9.354], [2.062, 2.992, 5.712], [9.553, 6.292, 6.122], [6.739, 4.906, 8.521], [4.602, 10.347, 6.157], [10.162, 10.208, 6.59], [0.714, 2.523, 7.9], [4.682, 3.587, 5.276], [3.867, 2.398, 7.618], [9.598, 0.361, 12.647], [2.462, 9.806, 20.044], [0.279, 1.008, 5.792], [8.679, 2.014, 8.995], [8.512, 8.644, 9.408], [3.622, 2.554, 5.999], [1.09, 6.999, 10.528], [8.279, 8.143, 16.3], [0.758, 6.919, 12.144], [6.201, 0.14, 6.325], [4.479, 6.776, 8.991], [1.809, 6.52, 17.335], [2.146, 6.932, 12.986], [4.22, 1.172, 8.644], [3.235, 0.946, 9.893], [7.399, 4.626, 5.388], [4.439, 8.884, 5.45], [8.222, 4.952, 7.835], [5.248, 6.187, 5.353], [5.804, 1.429, 9.035], [1.017, 6.368, 7.829], [5.783, 4.693, 5.771], [9.318, 7.638, 8.457], [2.729, 1.667, 12.298], [3.708, 2.018, 13.596], [5.126, 7.408, 12.486], [2.751, 0.333, 11.311], [3.775, 3.596, 13.909], [8.778, 4.847, 6.288], [0.986, 7.92, 17.226], [7.301, 9.563, 6.827], [8.658, 9.953, 6.049], [9.54, 9.934, 20.005], [1.354, 10.045, 11.367], [10.303, 7.266, 7.213], [7.171, 1.662, 11.161], [10.142, 0.188, 8.144], [4.367, 7.405, 7.518], [7.17, 2.17, 9.622], [7.586, 9.566, 8.43], [0.325, 8.695, 6.559], [10.347, 1.604, 8.911], [0.586, 2.57, 6.284], [0.451, 1.724, 10.371], [6.732, 8.081, 6.425], [9.368, 9.599, 10.392], [4.533, 8.065, 10.013], [9.59, 8.882, 23.775], [6.09, 6.159, 23.975], [2.591, 7.634, 25.36], [4.366, 9.662, 22.033], [4.332, 1.238, 25.784], [0.837, -0.203, 24.254], [6.084, 3.63, 23.778], [0.837, 5.046, 24.261], [7.342, 3.584, 17.823], [6.092, 7.633, 25.365], [8.006, 0.423, 18.18], [0.65, 4.838, 22.108], [7.838, -0.205, 24.262], [4.482, 2.116, 21.828], [7.836, 1.235, 25.789], [3.148, 7.062, 21.046], [0.84, 8.929, 25.728], [2.588, 6.159, 23.972], [2.895, 1.371, 14.905], [9.546, 3.411, 21.63], [2.587, 0.91, 23.968], [9.401, 4.709, 19.976], [9.584, 2.382, 25.365], [2.465, 8.77, 21.728], [7.77, 2.21, 21.805], [4.273, 10.256, 17.885], [9.316, 4.582, 17.84], [2.575, 4.556, 20.236], [2.585, 2.381, 25.362], [7.844, 8.929, 25.738], [9.528, 7.318, 20.006], [2.111, 3.037, 16.915], [4.34, 6.489, 25.784], [0.779, 10.072, 22.113], [9.481, 2.103, 20.007], [6.089, 3.314, 21.764], [7.191, 6.219, 16.121], [7.822, 6.161, 20.368], [0.837, 1.234, 25.785], [4.338, 5.046, 24.259], [9.589, 6.16, 23.974], [7.922, 0.758, 20.235], [2.736, 3.21, 21.672], [9.587, 0.912, 23.972], [4.24, 5.778, 19.999], [9.549, 0.271, 15.912], [4.342, 8.932, 25.736], [0.842, 6.487, 25.789], [5.339, 2.047, 16.544], [9.593, 8.67, 21.631], [6.096, 8.88, 23.779], [6.088, 0.908, 23.975], [7.886, 7.522, 21.895], [9.591, 7.633, 25.362], [7.837, 5.045, 24.263], [0.78, 7.577, 21.871], [10.354, 5.636, 12.596], [4.337, -0.204, 24.258], [7.828, 3.678, 25.739], [2.594, 8.88, 23.775], [4.662, 4.177, 18.41], [6.084, 2.383, 25.364], [6.288, 9.952, 20.119], [2.55, 5.953, 16.003], [6.215, 8.708, 21.66], [9.579, 3.632, 23.781], [7.842, 6.485, 25.79], [2.585, 3.63, 23.778], [9.031, 4.204, 13.96], [0.83, 3.677, 25.735], [4.333, 3.68, 25.736], [4.439, 4.742, 22.003], [0.849, 0.902, 20.056], [10.289, 8.239, 12.404], [4.474, 0.043, 15.851], [7.622, 5.839, 13.934], [7.422, 0.74, 12.921], [0.864, 2.36, 21.788], [7.926, 2.572, 14.482], [8.883, 5.094, 15.937], [3.811, 9.754, 11.871], [6.147, 2.151, 19.659], [0.6, 3.398, 11.712], [2.914, 6.528, 18.55], [3.817, 6.956, 14.345], [7.77, 6.081, 18.158], [0.959, 6.054, 20.318], [6.092, 7.838, 15.23], [2.732, 1.973, 19.97], [0.754, 1.797, 15.892], [5.411, 5.388, 15.86], [5.861, 7.097, 20.412], [3.902, 3.802, 16.203], [7.861, 4.819, 22.098], [9.708, 2.796, 17.082], [7.52, 7.334, 12.405], [7.994, 8.995, 13.759], [0.788, 0.392, 17.851], [6.325, 4.59, 20.092], [7.721, 1.707, 16.52], [9.112, 3.432, 12.12], [9.85, 9.364, 17.546], [6.392, 9.41, 11.676], [10.795, 3.274, 14.235], [5.106, 1.198, 13.609], [0.625, 5.493, 17.937], [4.334, 0.516, 19.821], [7.886, 10.048, 22.075]]}, "run_times": ["melt and quench of 2 cells with the learned potential PET-MAD, 64 runs (180 atoms): 2,544 to 5,465 s each on 4 vCPUs (AMD EPYC, Intel Xeon).", "r²SCAN relaxation, 127 runs (180 atoms): 558 to 12,392 s each on 16 vCPUs (AMD EPYC, Intel Xeon).", "HSE06 single point, 4 runs (180 atoms): 775 to 987 s each on 16 vCPUs (AMD EPYC, Intel Xeon)."]}